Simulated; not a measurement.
{"formula": "YTiSb", "space_group": "P4/nmm", "property": "magnetic ground state among collinear orders", "method": {"name": "r²SCAN", "program": "dft", "known_error": "On metals with no moment on V to Ni or in an f shell in our tests, it told rightly whether a magnet has a net moment or is an antiferromagnet in 4 of 7, gave moments to 7 of 18 that have no magnetic order, and made weak magnets' moments several times too large. Its competing phases and elements may have used any of our builds. Put on one zero, their energies agreed within 0.13 meV per atom in nine of ten, but about one magnetic run in fifty ended in another state."}, "notes": ["The moments are spins alone, and a site's is that within a sphere whose radius is about 0.4 of its atom's shortest bond.", "The values with spin–orbit coupling rest on a further run, with no atom moved and the spins started along c. All the others leave it out.", "r²SCAN can give a metal moments that are too large, or that the real one lacks, and can choose the wrong order."], "caution": "Some of these results are doubtful; see the notes after them.", "values": {"magnetic_order": "antiferromagnetic", "kind_of_order_is_decided_in_this_method": true, "net_moment_μB_per_formula_unit": 0.0, "site_moments_μB": {"Y": [0.05, -0.05, 0.0], "Ti": [0.91, -0.91], "Sb": [0.04, -0.04, 0.0]}, "with_spin_orbit": {"sizes_of_spin_moments_μB": {"Ti": 0.91}}, "without_it_on_the_same_k_points": {"sizes_of_spin_moments_μB": {"Ti": 0.91}}, "list_of_orders": [{"order": "the ground state's order (spins opposed in 1/4 of the Ti–Ti pairs at 2.97 Å, half at 4.20 Å and none at 8.00 Å)", "energy_meV_per_magnetic_atom": -7.2}, {"order": "parallel spins", "energy_meV_per_magnetic_atom": 0}, {"order": "spins opposed in half of the Ti–Ti pairs at 2.97 Å, all at 4.20 Å and all at 8.00 Å", "energy_meV_per_magnetic_atom": 4.7}, {"order": "spins opposed in half of the Ti–Ti pairs at 2.97 Å, half at 4.20 Å and all at 8.00 Å", "energy_meV_per_magnetic_atom": 6.3}, {"order": "spins opposed in all of the Ti–Ti pairs at 2.97 Å, none at 4.20 Å and none at 8.00 Å (0.6 μB on Ti)", "energy_meV_per_magnetic_atom": 34}]}, "structure": {"origin_choice": 2, "cell": {"a": 4.192, "c": 8}, "sites": [["Y", "2c", 0.25, 0.25, 0.3534], ["Ti", "2a", 0.75, 0.25, 0], ["Sb", "2c", 0.25, 0.25, 0.751]], "relaxed_in": "r²SCAN", "starting_structure": "a calculated one from the Alexandria database"}, "ground_state": {"method": "r²SCAN", "program": "dft", "energy_above_hull_meV_per_atom": 52}, "notes_on_the_results": {"notes": ["By their coarse meshes of k-points, the list's energies can be several meV off.", "Spins are opposed in 1/4 of the Ti–Ti pairs at 2.96 Å and in half at 4.19 Å. The spins form (110) layers 3.0 Å apart, two up and two down.", "This is the lowest state found from ten collinear starts. The list's distances and energies, per Ti, are from rougher runs with fewer k-points, on the structure relaxed from parallel spins. With the two compared states relaxed and with the full k-points, this state lies 7.1 meV per Ti below parallel spins. The list leaves out further states, from +6.3 up.", "In its magnetic order, a distortion shifts atoms by up to 0.03 Å, which is averaged out in the structure that is given."]}}